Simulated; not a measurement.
{"pair": "Nb–In", "atomic_numbers": [41, 49], "series": ["Short-range repulsion between Nb and another atom", "Short-range repulsion between In and another atom"], "about": "The energy of two neutral atoms as they're pushed together, over that of the separate atoms in the same method. It sets how an ion scatters and slows in plasma etching, sputtering and implantation. Each value is that of the lowest electronic state found with the nuclei at rest. A real collision can be too fast to stay in that state, and can eject electrons, and in a solid the neighbours change the last few eV.", "method": "All-electron calculations in PySCF, spin-unrestricted, with scalar relativity (spin-free X2C), Gaussian nuclei, density fitting and no spin–orbit coupling. The basis is Dyall's uncontracted all-electron triple-zeta one, to which we added even-tempered diffuse functions, and d and f functions in its gaps. It has no counterpoise correction. Of the functionals, r²SCAN is the main one, and only ωB97M-V has a term for dispersion.", "search": "At each distance r²SCAN searched the spins and the numbers of filled σ, π, δ and φ orbitals, in the like double-zeta basis, with real orbitals and the symmetry C2v. It moved one electron at a time, tried the neighbouring distances' configurations and orbitals, and tried opposite spins on the two atoms. The other methods ranked up to twelve of its configurations within 2 eV of its lowest, in that basis. Its own lowest few and each of theirs were then run in the triple-zeta basis, where each method gives its lowest. They all start from r²SCAN's orbitals, so they can miss a state that it puts higher or lacks, as where Hartree–Fock would part the two spins further, or slide into another of the same symmetry. No solution's stability was tested, so one may be a saddle point, and too high. For each free atom, up to eight within 2 eV were run in every method. A d-block atom was also run from every high-spin filling of its s and d orbitals, and of their hybrids. Under about 100 eV, Hartree–Fock then made a like search of its own for the pair, and gives the lower of its two results. MP2 and CCSD(T) weren't run on that search's states.", "correlated_methods": "CCSD(T) is unrestricted MP2 in the triple-zeta basis, plus the difference between CCSD(T) and MP2 in the double-zeta one, without its highest empty orbitals. For the pair it's the lowest over the configurations that are lowest in r²SCAN, ωB97M-V or MP2. A run with an amplitude over 0.6 has broken down, and isn't counted, for the pair or for an atom. CCSD(T) also needs the same Hartree–Fock determinant in both bases. So under 100 eV it isn't given where a jump in the difference between their MP2 correlation energies suggests otherwise, as at about 0.2% of points. MP2 and CCSD(T) correlate the outer 34 of the 90 electrons, and are given only at distances where a gap still lies between those and the rest. In MP2 tests of four heavy pairs that freeze shallow shells, that raised the repulsion by up to 4% at 20 to 110 eV, and by up to 16% at a few eV.", "formulas": "ZBL, Kr–C and Molière aren't calculations of this pair. They're the general screened Coulomb formulas that simulators of sputtering and implantation use, with the last two on Firsov's screening length, as in SDTrimSP's manual (Mutzke et al., report IPP 2019-02).", "numerical_checks": "A sample of 89 pairs was searched again, about twice as widely. Atoms with open d shells are the hardest to search, and there is one such atom in 39 of those pairs, and two in 14. Of the sample's 1845 distances, the second search was over 0.05 eV lower at 5 (at worst by 0.08 eV, for Mg–La at 2.2 Å, or 4% of its energy of 2.11 eV), and the first at 4 (at worst by 0.12 eV, for Br–Zr at 2 Å, or 7.1% of its energy of -1.67 eV). At 24 test geometries of 12 pairs, a much finer grid, exact integrals on the same density, and dropping fewer nearly dependent functions each moved r²SCAN's repulsion by at most 0.004 eV, and at most 0.7%.", "lab_check": "This sort of pair hasn't been checked against measurements, which we have only for pairs of noble gases. Pairs of noble gases missed our check against 26 curves of 14 pairs, which were fitted to the scattering of fast beams between 1954 and 1974, and mostly come from one review (Leonas, Sov. Phys. Usp. 15, 266 (1973)). At the middles of those curves, from 0.4 to 78 eV, r²SCAN's closest approach is off by a mean 5.4% (the mark was 5%, the signed mean is +3.7% and the worst 13%), CCSD(T)'s by 5.4% and the ZBL formula's by 9.7%. In its changes between pairs, of a mean 0.61 Å, r²SCAN is off by 21% (the mark was a third), with the right sign in 219 of the 222 over 0.1 Å.", "doubts": ["Some of these results are doubtful; see the notes after them."], "free_atoms_in_r²SCAN": {"Nb": {"spin": 5, "highest_filled_level_eV": -3.62}, "In": {"spin": 1, "highest_filled_level_eV": -3.06}}, "energies_eV": [{"distance_Å": 0.35, "r²SCAN": 8049.9, "LDA": 8025.6, "PBE0": 8045.6, "ωB97M-V": 8050.5, "Hartree–Fock": 8071.1, "ZBL": 8036.6, "Kr–C": 7571.6, "Molière": 8457.2}, {"distance_Å": 0.4, "r²SCAN": 5533.7, "LDA": 5513.5, "PBE0": 5529.4, "ωB97M-V": 5533.1, "Hartree–Fock": 5547.6, "MP2": 5539.0, "CCSD(T)": 5541.0, "ZBL": 5561.4, "Kr–C": 5215.4, "Molière": 6088.7}, {"distance_Å": 0.45, "r²SCAN": 3935.5, "LDA": 3918.7, "PBE0": 3932.6, "ωB97M-V": 3935.3, "Hartree–Fock": 3947.5, "MP2": 3940.2, "CCSD(T)": 3941.7, "ZBL": 3956.5, "Kr–C": 3687.3, "Molière": 4479.6}, {"distance_Å": 0.5, "r²SCAN": 2900.5, "LDA": 2887.6, "PBE0": 2898.1, "ωB97M-V": 2900.7, "Hartree–Fock": 2909.9, "MP2": 2904.1, "CCSD(T)": 2905.0, "ZBL": 2878.6, "Kr–C": 2663.9, "Molière": 3348.6}, {"distance_Å": 0.6, "r²SCAN": 1672.6, "LDA": 1662.4, "PBE0": 1671.0, "ωB97M-V": 1672.9, "Hartree–Fock": 1682.4, "MP2": 1674.9, "CCSD(T)": 1676.2, "ZBL": 1605.8, "Kr–C": 1464.3, "Molière": 1935.4}, {"distance_Å": 0.7, "r²SCAN": 987.8, "LDA": 979.6, "PBE0": 986.3, "ωB97M-V": 987.9, "Hartree–Fock": 995.7, "MP2": 989.0, "CCSD(T)": 990.2, "ZBL": 944.1, "Kr–C": 848.7, "Molière": 1154.1}, {"distance_Å": 0.8, "r²SCAN": 583.0, "LDA": 576.9, "PBE0": 582.0, "ωB97M-V": 583.1, "Hartree–Fock": 588.8, "MP2": 583.3, "CCSD(T)": 584.3, "ZBL": 577.2, "Kr–C": 511.3, "Molière": 703.2}, {"distance_Å": 0.9, "r²SCAN": 355.9, "LDA": 351.2, "PBE0": 355.2, "ωB97M-V": 355.8, "Hartree–Fock": 360.5, "MP2": 355.6, "CCSD(T)": 356.5, "ZBL": 363.9, "Kr–C": 316.9, "Molière": 435.5}, {"distance_Å": 1.0, "r²SCAN": 226.4, "LDA": 222.5, "PBE0": 225.9, "ωB97M-V": 226.3, "Hartree–Fock": 230.4, "MP2": 225.7, "CCSD(T)": 226.7, "ZBL": 235.4, "Kr–C": 200.6, "Molière": 273.1}, {"distance_Å": 1.1, "r²SCAN": 148.8, "LDA": 145.4, "PBE0": 148.4, "ωB97M-V": 148.6, "Hartree–Fock": 152.7, "MP2": 148.0, "CCSD(T)": 149.0, "ZBL": 155.6, "Kr–C": 129.0, "Molière": 173.0}, {"distance_Å": 1.2, "r²SCAN": 99.84, "LDA": 96.69, "PBE0": 99.52, "ωB97M-V": 99.63, "Hartree–Fock": 103.8, "MP2": 98.95, "CCSD(T)": 100.0, "ZBL": 105.0, "Kr–C": 84.0, "Molière": 110.5}, {"distance_Å": 1.3, "r²SCAN": 67.43, "LDA": 64.47, "PBE0": 67.21, "ωB97M-V": 67.33, "Hartree–Fock": 71.6, "MP2": 66.61, "CCSD(T)": 67.55, "ZBL": 72.09, "Kr–C": 55.21, "Molière": 71.05}, {"distance_Å": 1.4, "r²SCAN": 45.44, "LDA": 42.76, "PBE0": 45.3, "ωB97M-V": 45.35, "Hartree–Fock": 49.5, "MP2": 44.89, "CCSD(T)": 45.55, "ZBL": 50.33, "Kr–C": 36.56, "Molière": 45.97}, {"distance_Å": 1.5, "r²SCAN": 30.64, "LDA": 28.21, "PBE0": 30.54, "ωB97M-V": 30.53, "Hartree–Fock": 34.41, "MP2": 30.24, "CCSD(T)": 30.68, "ZBL": 35.67, "Kr–C": 24.37, "Molière": 29.89}, {"distance_Å": 1.6, "r²SCAN": 20.54, "LDA": 18.45, "PBE0": 20.59, "ωB97M-V": 20.53, "Hartree–Fock": 24.08, "MP2": 20.14, "CCSD(T)": 20.64, "ZBL": 25.62, "Kr–C": 16.32, "Molière": 19.53}, {"distance_Å": 1.8, "r²SCAN": 8.832, "LDA": 7.128, "PBE0": 8.999, "ωB97M-V": 9.008, "Hartree–Fock": 11.5, "MP2": 8.803, "CCSD(T)": 8.821, "ZBL": 13.7, "Kr–C": 7.417, "Molière": 8.427}, {"distance_Å": 2.0, "r²SCAN": 3.043, "LDA": 1.947, "PBE0": 3.206, "ωB97M-V": 3.484, "Hartree–Fock": 5.157, "MP2": 2.732, "CCSD(T)": 3.176, "ZBL": 7.62, "Kr–C": 3.415, "Molière": 3.682}, {"distance_Å": 2.2, "r²SCAN": 0.063, "LDA": -0.811, "PBE0": 0.23, "ωB97M-V": 0.509, "Hartree–Fock": 1.98, "MP2": -0.142, "CCSD(T)": 0.192, "ZBL": 4.369, "Kr–C": 1.589, "Molière": 1.625}, {"distance_Å": 2.4, "r²SCAN": -1.295, "LDA": -2.045, "PBE0": -1.121, "ωB97M-V": -0.833, "Hartree–Fock": 0.468, "MP2": -1.354, "CCSD(T)": -1.148, "ZBL": 2.564, "Kr–C": 0.745, "Molière": 0.723}], "closest_approach": {"about": "The turning point of a head-on collision with that energy in the centre-of-mass frame, by interpolating each method's energies.", "values": [{"energy_eV": 1, "distance_Å": {"r²SCAN": 2.12, "LDA": 2.054, "PBE0": 2.132, "ωB97M-V": 2.155, "Hartree–Fock": 2.304, "MP2": 2.1, "CCSD(T)": 2.129, "ZBL": 2.769, "Kr–C": 2.322, "Molière": 2.32}, "formulas'_errors_in_%_of_r²SCAN's_distance": {"ZBL": 30.7, "Kr–C": 9.6, "Molière": 9.4}, "of_the_methods_but_Hartree–Fock": {"spread_in_%_of_r²SCAN's_distance": 4.7, "against_ZBL": "all stop the atoms closer together"}}, {"energy_eV": 3, "distance_Å": {"r²SCAN": 2.002, "LDA": 1.947, "PBE0": 2.01, "ωB97M-V": 2.025, "Hartree–Fock": 2.12, "MP2": 1.987, "CCSD(T)": 2.009, "ZBL": 2.34, "Kr–C": 2.034, "Molière": 2.05}, "formulas'_errors_in_%_of_r²SCAN's_distance": {"ZBL": 16.9, "Kr–C": 1.6, "Molière": 2.4}, "of_the_methods_but_Hartree–Fock": {"spread_in_%_of_r²SCAN's_distance": 3.9, "against_ZBL": "all stop the atoms closer together"}}, {"energy_eV": 10, "distance_Å": {"r²SCAN": 1.772, "LDA": 1.732, "PBE0": 1.776, "ωB97M-V": 1.776, "Hartree–Fock": 1.836, "MP2": 1.772, "CCSD(T)": 1.772, "ZBL": 1.906, "Kr–C": 1.724, "Molière": 1.759}, "formulas'_errors_in_%_of_r²SCAN's_distance": {"ZBL": 7.5, "Kr–C": -2.7, "Molière": -0.7}, "of_the_methods_but_Hartree–Fock": {"spread_in_%_of_r²SCAN's_distance": 2.5, "against_ZBL": "all stop the atoms closer together"}}, {"energy_eV": 30, "distance_Å": {"r²SCAN": 1.505, "LDA": 1.485, "PBE0": 1.505, "ωB97M-V": 1.504, "Hartree–Fock": 1.539, "MP2": 1.502, "CCSD(T)": 1.506, "ZBL": 1.552, "Kr–C": 1.449, "Molière": 1.499}, "formulas'_errors_in_%_of_r²SCAN's_distance": {"ZBL": 3.1, "Kr–C": -3.8, "Molière": -0.4}, "of_the_methods_but_Hartree–Fock": {"spread_in_%_of_r²SCAN's_distance": 1.4, "against_ZBL": "all stop the atoms closer together"}}, {"energy_eV": 100, "distance_Å": {"r²SCAN": 1.2, "LDA": 1.192, "PBE0": 1.199, "ωB97M-V": 1.199, "Hartree–Fock": 1.21, "MP2": 1.197, "CCSD(T)": 1.2, "ZBL": 1.213, "Kr–C": 1.159, "Molière": 1.222}, "formulas'_errors_in_%_of_r²SCAN's_distance": {"ZBL": 1.1, "Kr–C": -3.4, "Molière": 1.9}, "of_the_methods_but_Hartree–Fock": {"spread_in_%_of_r²SCAN's_distance": 0.7, "against_ZBL": "all stop the atoms closer together"}}, {"energy_eV": 300, "distance_Å": {"r²SCAN": 0.937, "LDA": 0.934, "PBE0": 0.936, "ωB97M-V": 0.937, "Hartree–Fock": 0.94, "MP2": 0.936, "CCSD(T)": 0.937, "ZBL": 0.944, "Kr–C": 0.912, "Molière": 0.98}, "formulas'_errors_in_%_of_r²SCAN's_distance": {"ZBL": 0.7, "Kr–C": -2.7, "Molière": 4.6}, "of_the_methods_but_Hartree–Fock": {"spread_in_%_of_r²SCAN's_distance": 0.4, "against_ZBL": "all stop the atoms closer together"}}, {"energy_eV": 1000, "distance_Å": {"r²SCAN": 0.698, "LDA": 0.696, "PBE0": 0.697, "ωB97M-V": 0.698, "Hartree–Fock": 0.699, "MP2": 0.698, "CCSD(T)": 0.698, "ZBL": 0.689, "Kr–C": 0.669, "Molière": 0.729}, "formulas'_errors_in_%_of_r²SCAN's_distance": {"ZBL": -1.3, "Kr–C": -4.1, "Molière": 4.4}, "of_the_methods_but_Hartree–Fock": {"spread_in_%_of_r²SCAN's_distance": 0.3, "against_ZBL": "all stop the atoms farther apart"}}, {"energy_eV": 3000, "distance_Å": {"r²SCAN": 0.4943, "LDA": 0.4936, "PBE0": 0.4942, "ωB97M-V": 0.4943, "Hartree–Fock": 0.4948, "MP2": 0.4945, "CCSD(T)": 0.4946, "ZBL": 0.4933, "Kr–C": 0.4814, "Molière": 0.519}, "formulas'_errors_in_%_of_r²SCAN's_distance": {"ZBL": -0.2, "Kr–C": -2.6, "Molière": 5.1}, "of_the_methods_but_Hartree–Fock": {"spread_in_%_of_r²SCAN's_distance": 0.2, "against_ZBL": "all stop the atoms farther apart"}}]}, "momentum_transfer_cross_section": {"about": "The classical scattering integral of 1 − cos θ over the impact area, at that energy in the centre-of-mass frame, by our own quadrature. A calculated curve counts only where it's positive, so the pair's attraction is left out. The nuclear stopping is the energy that the moving atom loses to one at rest, integrated over the impact area, and so is that area times half its loss in a head-on collision. It's for the elements' mean masses, and leaves out electronic stopping.", "values": [{"energy_eV": 100, "area_Å²": {"r²SCAN": 5.25, "LDA": 5.17, "PBE0": 5.24, "ωB97M-V": 5.24, "Hartree–Fock": 5.37, "MP2": 5.23, "CCSD(T)": 5.25, "ZBL": 5.35, "Kr–C": 4.83, "Molière": 5.3}, "formulas'_errors_in_%_of_r²SCAN's_area": {"ZBL": 1.9, "Kr–C": -8.0, "Molière": 1.0}, "nuclear_stopping": {"Nb on In": {"energy_in_the_laboratory_eV": 181, "eV_Å²": {"r²SCAN": 470.0, "ZBL": 479.0}}, "In on Nb": {"energy_in_the_laboratory_eV": 224, "eV_Å²": {"r²SCAN": 581.0, "ZBL": 591.0}}}}, {"energy_eV": 300, "area_Å²": {"r²SCAN": 3.27, "LDA": 3.25, "PBE0": 3.27, "ωB97M-V": 3.27, "Hartree–Fock": 3.3, "MP2": 3.27, "CCSD(T)": 3.27, "ZBL": 3.31, "Kr–C": 3.08, "Molière": 3.5}, "formulas'_errors_in_%_of_r²SCAN's_area": {"ZBL": 1.2, "Kr–C": -5.9, "Molière": 7.1}, "nuclear_stopping": {"Nb on In": {"energy_in_the_laboratory_eV": 543, "eV_Å²": {"r²SCAN": 878.0, "ZBL": 888.0}}, "In on Nb": {"energy_in_the_laboratory_eV": 671, "eV_Å²": {"r²SCAN": 1090.0, "ZBL": 1100.0}}}}, {"energy_eV": 1000, "area_Å²": {"r²SCAN": 1.84, "LDA": 1.84, "PBE0": 1.84, "ωB97M-V": 1.84, "Hartree–Fock": 1.85, "MP2": 1.84, "CCSD(T)": 1.85, "ZBL": 1.82, "Kr–C": 1.72, "Molière": 2.03}, "formulas'_errors_in_%_of_r²SCAN's_area": {"ZBL": -1.0, "Kr–C": -6.7, "Molière": 9.9}, "nuclear_stopping": {"Nb on In": {"energy_in_the_laboratory_eV": 1809, "eV_Å²": {"r²SCAN": 1650.0, "ZBL": 1630.0}}, "In on Nb": {"energy_in_the_laboratory_eV": 2236, "eV_Å²": {"r²SCAN": 2040.0, "ZBL": 2020.0}}}}, {"energy_eV": 3000, "area_Å²": {"r²SCAN": 0.995, "LDA": 0.992, "PBE0": 0.994, "ωB97M-V": 0.995, "Hartree–Fock": 0.997, "MP2": 0.996, "CCSD(T)": 0.996, "ZBL": 0.975, "Kr–C": 0.925, "Molière": 1.09}, "formulas'_errors_in_%_of_r²SCAN's_area": {"ZBL": -2.0, "Kr–C": -7.0, "Molière": 10.0}, "nuclear_stopping": {"Nb on In": {"energy_in_the_laboratory_eV": 5427, "eV_Å²": {"r²SCAN": 2670.0, "ZBL": 2620.0}}, "In on Nb": {"energy_in_the_laboratory_eV": 6708, "eV_Å²": {"r²SCAN": 3300.0, "ZBL": 3230.0}}}}]}, "electronic_states": {"about": "In r²SCAN. The screening is the energy as a share of the bare nuclei's repulsion. The spin is the excess of electrons with one spin over those with the other, or 2S. Where S² is well over S(S + 1), the determinant mixes several spin states, and its spin needn't be the true ground state's. Other methods' spins are given where their lowest configuration's differs. A dipole is positive if the second atom's end is. The next configuration's energy is over the lowest's, and is given only where one that was run lies within 1 eV. It has to differ in its numbers of σ, π, δ or φ electrons, or of doubly filled orbitals.", "values": [{"distance_Å": 0.35, "screening": 0.0974, "electrons": "34 σ, 38 π, 14 δ, 4 φ", "spin": 4, "S²": 6.01, "highest_filled_level_eV": -4.71, "dipole_D": -4.65, "starts_tried": 19}, {"distance_Å": 0.4, "screening": 0.0765, "electrons": "36 σ, 36 π, 14 δ, 4 φ", "spin": 0, "S²": 1.0, "highest_filled_level_eV": -3.54, "dipole_D": 0.22, "spin_in_other_methods": {"LDA": 2, "PBE0": 2, "ωB97M-V": 2, "Hartree–Fock": 2, "MP2": 2, "CCSD(T)": 2}, "next_configuration_eV": 0.01, "starts_tried": 26}, {"distance_Å": 0.45, "screening": 0.0612, "electrons": "36 σ, 36 π, 14 δ, 4 φ", "spin": 0, "S²": 1.46, "highest_filled_level_eV": -3.77, "dipole_D": -1.51, "spin_in_other_methods": {"LDA": 2, "PBE0": 2, "ωB97M-V": 2, "Hartree–Fock": 4, "MP2": 2, "CCSD(T)": 2}, "next_configuration_eV": 0.26, "starts_tried": 26}, {"distance_Å": 0.5, "screening": 0.0501, "electrons": "36 σ, 38 π, 14 δ, 2 φ", "spin": 6, "S²": 12.02, "highest_filled_level_eV": -4.94, "dipole_D": -3.7, "starts_tried": 27}, {"distance_Å": 0.6, "screening": 0.0347, "electrons": "36 σ, 38 π, 16 δ", "spin": 2, "S²": 2.04, "highest_filled_level_eV": -3.73, "dipole_D": -4.35, "next_configuration_eV": 0.38, "starts_tried": 30}, {"distance_Å": 0.7, "screening": 0.0239, "electrons": "36 σ, 39 π, 15 δ", "spin": 2, "S²": 2.02, "highest_filled_level_eV": -3.8, "dipole_D": -4.73, "spin_in_other_methods": {"Hartree–Fock": 4}, "next_configuration_eV": 0.19, "starts_tried": 23}, {"distance_Å": 0.8, "screening": 0.0161, "electrons": "36 σ, 39 π, 15 δ", "spin": 2, "S²": 2.02, "highest_filled_level_eV": -3.69, "dipole_D": -4.59, "spin_in_other_methods": {"Hartree–Fock": 4}, "next_configuration_eV": 0.34, "starts_tried": 21}, {"distance_Å": 0.9, "screening": 0.0111, "electrons": "36 σ, 39 π, 15 δ", "spin": 2, "S²": 2.02, "highest_filled_level_eV": -3.69, "dipole_D": -5.06, "spin_in_other_methods": {"Hartree–Fock": 4}, "next_configuration_eV": 0.16, "starts_tried": 21}, {"distance_Å": 1.0, "screening": 0.00783, "electrons": "36 σ, 39 π, 15 δ", "spin": 2, "S²": 2.02, "highest_filled_level_eV": -3.68, "dipole_D": -5.58, "spin_in_other_methods": {"Hartree–Fock": 4}, "next_configuration_eV": 0.05, "starts_tried": 21}, {"distance_Å": 1.1, "screening": 0.00566, "electrons": "36 σ, 39 π, 15 δ", "spin": 2, "S²": 2.02, "highest_filled_level_eV": -3.66, "dipole_D": -5.87, "spin_in_other_methods": {"Hartree–Fock": 4}, "next_configuration_eV": 0.17, "starts_tried": 25}, {"distance_Å": 1.2, "screening": 0.00414, "electrons": "36 σ, 39 π, 15 δ", "spin": 2, "S²": 2.06, "highest_filled_level_eV": -3.71, "dipole_D": -5.66, "spin_in_other_methods": {"Hartree–Fock": 4}, "next_configuration_eV": 0.24, "starts_tried": 32}, {"distance_Å": 1.3, "screening": 0.00303, "electrons": "36 σ, 40 π, 14 δ", "spin": 2, "S²": 2.08, "highest_filled_level_eV": -3.92, "dipole_D": -6.1, "spin_in_other_methods": {"Hartree–Fock": 4}, "next_configuration_eV": 0.14, "starts_tried": 21}, {"distance_Å": 1.4, "screening": 0.0022, "electrons": "36 σ, 40 π, 14 δ", "spin": 2, "S²": 2.1, "highest_filled_level_eV": -3.89, "dipole_D": -5.47, "spin_in_other_methods": {"Hartree–Fock": 4}, "next_configuration_eV": 0.11, "starts_tried": 19}, {"distance_Å": 1.5, "screening": 0.00159, "electrons": "36 σ, 40 π, 14 δ", "spin": 2, "S²": 2.1, "highest_filled_level_eV": -3.86, "dipole_D": -4.94, "spin_in_other_methods": {"Hartree–Fock": 4}, "next_configuration_eV": 0.02, "starts_tried": 20}, {"distance_Å": 1.6, "screening": 0.00114, "electrons": "37 σ, 39 π, 14 δ", "spin": 4, "S²": 6.06, "highest_filled_level_eV": -4.08, "dipole_D": -2.3, "spin_in_other_methods": {"LDA": 2, "PBE0": 2, "ωB97M-V": 2, "MP2": 0, "CCSD(T)": 2}, "next_configuration_eV": 0.1, "starts_tried": 21}, {"distance_Å": 1.8, "screening": 0.00055, "electrons": "37 σ, 40 π, 13 δ", "spin": 2, "S²": 2.05, "highest_filled_level_eV": -4.2, "dipole_D": -2.37, "spin_in_other_methods": {"Hartree–Fock": 6, "MP2": 6}, "next_configuration_eV": 0.1, "starts_tried": 20}, {"distance_Å": 2.0, "screening": 0.00021, "electrons": "38 σ, 38 π, 14 δ", "spin": 6, "S²": 12.01, "highest_filled_level_eV": -4.07, "dipole_D": -0.77, "spin_in_other_methods": {"LDA": 2}, "next_configuration_eV": 0.31, "starts_tried": 23}, {"distance_Å": 2.2, "screening": 4.83e-06, "electrons": "38 σ, 38 π, 14 δ", "spin": 6, "S²": 12.01, "highest_filled_level_eV": -3.83, "dipole_D": -1.04, "next_configuration_eV": 0.46, "starts_tried": 18}, {"distance_Å": 2.4, "screening": -0.000107, "electrons": "38 σ, 38 π, 14 δ", "spin": 6, "S²": 12.01, "highest_filled_level_eV": -3.68, "dipole_D": -1.13, "next_configuration_eV": 0.6, "starts_tried": 20}]}, "convergence_with_the_basis": [{"distance_Å": 0.5, "r²SCAN_eV": {"double_zeta": 2923.0, "triple_zeta": 2900.5, "quadruple_zeta": 2889.0}, "triple_over_quadruple_in_%": 0.4}, {"distance_Å": 0.9, "r²SCAN_eV": {"double_zeta": 359.6, "triple_zeta": 355.9, "quadruple_zeta": 354.4}, "triple_over_quadruple_in_%": 0.4}, {"distance_Å": 1.5, "r²SCAN_eV": {"double_zeta": 31.02, "triple_zeta": 30.64, "quadruple_zeta": 30.47}, "triple_over_quadruple_in_%": 0.5}, {"distance_Å": 2.0, "r²SCAN_eV": {"double_zeta": 3.087, "triple_zeta": 3.043, "quadruple_zeta": 3.027}, "triple_over_quadruple_in_%": 0.5}], "against_VASP": {"about": "How close VASP's PAW files can come. These are other runs than those above: r²SCAN without spin and with Fermi smearing of 0.3 eV, for the pair and its atoms, so that both codes treat spin and occupations alike. The values are free energies. VASP had its PBE-made files, a cubic box of 11 Å and the stated cutoff. Its error is against PySCF with all electrons, and includes those of its frozen cores, its overlapping spheres, its cutoff and its box, and that of PySCF's basis. The box's reached 3.5% in tests with Cs, at 3 eV. VASP's error is given as a percentage only where the all-electron repulsion is over 3 eV. A null is a run that didn't converge or finish, as VASP's may not where its spheres overlap far.", "values": [{"distance_Å": 1.0, "all_electrons_eV": 224.4, "VASP_eV": {"Nb_pv and In at 400 eV": 54.97, "Nb_sv and In_d at 400 eV": 147.7, "Nb_sv_GW and In_sv_GW at 900 eV": 248.5}, "error_in_%": {"Nb_pv and In at 400 eV": -75.5, "Nb_sv and In_d at 400 eV": -34.2, "Nb_sv_GW and In_sv_GW at 900 eV": 10.7}}, {"distance_Å": 1.1, "all_electrons_eV": 146.9, "VASP_eV": {"Nb_pv and In at 400 eV": 39.21, "Nb_sv and In_d at 400 eV": 105.2, "Nb_sv_GW and In_sv_GW at 900 eV": 157.1}, "error_in_%": {"Nb_pv and In at 400 eV": -73.3, "Nb_sv and In_d at 400 eV": -28.4, "Nb_sv_GW and In_sv_GW at 900 eV": 6.9}}, {"distance_Å": 1.2, "all_electrons_eV": 97.95, "VASP_eV": {"Nb_pv and In at 400 eV": 29.06, "Nb_sv and In_d at 400 eV": 74.08, "Nb_sv_GW and In_sv_GW at 900 eV": 101.6}, "error_in_%": {"Nb_pv and In at 400 eV": -70.3, "Nb_sv and In_d at 400 eV": -24.4, "Nb_sv_GW and In_sv_GW at 900 eV": 3.7}}, {"distance_Å": 1.3, "all_electrons_eV": 65.75, "VASP_eV": {"Nb_pv and In at 400 eV": 22.36, "Nb_sv and In_d at 400 eV": 51.79, "Nb_sv_GW and In_sv_GW at 900 eV": 66.97}, "error_in_%": {"Nb_pv and In at 400 eV": -66.0, "Nb_sv and In_d at 400 eV": -21.2, "Nb_sv_GW and In_sv_GW at 900 eV": 1.9}}, {"distance_Å": 1.4, "all_electrons_eV": 44.03, "VASP_eV": {"Nb_pv and In at 400 eV": 17.61, "Nb_sv and In_d at 400 eV": 36.21, "Nb_sv_GW and In_sv_GW at 900 eV": 44.41}, "error_in_%": {"Nb_pv and In at 400 eV": -60.0, "Nb_sv and In_d at 400 eV": -17.8, "Nb_sv_GW and In_sv_GW at 900 eV": 0.9}}, {"distance_Å": 1.5, "all_electrons_eV": 29.25, "VASP_eV": {"Nb_pv and In at 400 eV": 13.91, "Nb_sv and In_d at 400 eV": 25.3, "Nb_sv_GW and In_sv_GW at 900 eV": 29.35}, "error_in_%": {"Nb_pv and In at 400 eV": -52.5, "Nb_sv and In_d at 400 eV": -13.5, "Nb_sv_GW and In_sv_GW at 900 eV": 0.3}}, {"distance_Å": 1.6, "all_electrons_eV": 19.16, "VASP_eV": {"Nb_pv and In at 400 eV": 10.78, "Nb_sv and In_d at 400 eV": 17.49, "Nb_sv_GW and In_sv_GW at 900 eV": 19.17}, "error_in_%": {"Nb_pv and In at 400 eV": -43.8, "Nb_sv and In_d at 400 eV": -8.7, "Nb_sv_GW and In_sv_GW at 900 eV": 0.1}}, {"distance_Å": 1.8, "all_electrons_eV": 7.498, "VASP_eV": {"Nb_pv and In at 400 eV": 5.627, "Nb_sv and In_d at 400 eV": 7.44, "Nb_sv_GW and In_sv_GW at 900 eV": 7.492}, "error_in_%": {"Nb_pv and In at 400 eV": -25.0, "Nb_sv and In_d at 400 eV": -0.8, "Nb_sv_GW and In_sv_GW at 900 eV": -0.1}}, {"distance_Å": 2.0, "all_electrons_eV": 2.008, "VASP_eV": {"Nb_pv and In at 400 eV": 1.874, "Nb_sv and In_d at 400 eV": 2.06, "Nb_sv_GW and In_sv_GW at 900 eV": 2.004}}, {"distance_Å": 2.2, "all_electrons_eV": -0.51, "VASP_eV": {"Nb_pv and In at 400 eV": -0.43, "Nb_sv and In_d at 400 eV": -0.489, "Nb_sv_GW and In_sv_GW at 900 eV": -0.51}}, {"distance_Å": 2.4, "all_electrons_eV": -1.579, "VASP_eV": {"Nb_pv and In at 400 eV": -1.536, "Nb_sv and In_d at 400 eV": -1.565, "Nb_sv_GW and In_sv_GW at 900 eV": -1.571}}]}, "notes_on_the_results": {"doubts": ["At 1.8 Å a coupled-cluster amplitude is over 0.25, so one determinant describes the pair poorly, and MP2 and CCSD(T) are less sure there."]}, "run_times": ["a free atom's levels in PySCF, in r²SCAN and then Hartree–Fock, to choose its frozen core, 2 runs (1 atoms): 3 to 13 s each on 16 vCPUs (AMD EPYC).", "all-electron runs of a free atom in PySCF: a search of its configurations in r²SCAN, and then LDA, PBE0, ωB97M-V, Hartree–Fock, MP2 and CCSD(T), 2 runs (1 atoms): 30 to 170 s each on 16 vCPUs (AMD EPYC, Intel Xeon).", "all-electron runs of the pair at each distance in PySCF: a search of its configurations in r²SCAN, and then LDA, PBE0, ωB97M-V, Hartree–Fock, MP2 and CCSD(T) (2 atoms): 8,024 s on 32 vCPUs (Intel Xeon).", "a search of the pair's configurations, in all-electron Hartree–Fock in PySCF (2 atoms): 3,605 s on 16 vCPUs (AMD EPYC).", "all-electron runs of a free atom in PySCF, from each high-spin filling of its s and d orbitals: r²SCAN, LDA, PBE0, ωB97M-V, Hartree–Fock, MP2 and CCSD(T) (1 atoms): 182 s on 16 vCPUs (AMD EPYC).", "all-electron r²SCAN single points without spin in PySCF, of the pair and its atoms (2 atoms): 206 s on 16 vCPUs (AMD EPYC)."]}